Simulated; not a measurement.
{"formula": "Y2HfZrP4", "space_group": "P2/m", "property": "orbital make-up of the electronic states", "method": {"name": "r²SCAN, with Löwdin's projections of the states", "program": "our DFT code", "known_error": "In our tests on 61 crystals, our DFT code and VASP agreed within 0.05 eV on a centre and 1 point on a share nine times in ten, but another choice of orbitals often changes a share by 10 to 60% of itself, and typically moves a centre by 0.1 eV, or by 0.3 for an early metal's d and 0.7 for a metal's p."}, "notes": ["Our DFT code projects the states on free atoms' orbitals, made orthogonal by Löwdin's method, and our own script averages over energy, so counts and shares are approximate.", "A shell's centre is the mean energy of the middle 80% of its filled states, over all its element's atoms, and its marks are the means around their 10% and 90% points. Its count includes its share of the bonds, so a formally empty shell has one too.", "Energies are from the Fermi level, and states are counted down to −17 eV. A shell may have gaps between its marks, so its centre is a mean and needn't be a level. Weight in a distant band can pull a mark far out, and the centre too.", "Densities of states are of both spins, and are converged to about 5%, except beside narrow peaks and in dips. Those at the Fermi level are averaged over about 0.1 eV, so beside a steep edge they take in its tail.", "The rest of the states lies in shells that aren't named, such as most elements' outer s, or in no orbital, as between the atoms. Most metals' empty p shells aren't projected on, so their neighbours' counts and shares take in part of that weight.", "The d shell of Y is wide enough to take in part of the neighbours' states, so its weight in the filled states and at the Fermi level can be too high.", "These states are calculated without spin–orbit coupling, which would split Hf 5d."], "values": {"filled_shells": {"Y 4d": {"electrons_per_atom": 2.1, "centre_eV": null, "lower_mark_eV": null, "upper_mark_eV": -1.0}, "Hf 5d": {"electrons_per_atom": 2.9, "centre_eV": null, "lower_mark_eV": null, "upper_mark_eV": -0.9}, "Zr 4d": {"electrons_per_atom": 2.9, "centre_eV": null, "lower_mark_eV": null, "upper_mark_eV": -0.6}, "P 3p": {"electrons_per_atom": 3.9, "centre_eV": -3.62, "lower_mark_eV": -5.2, "upper_mark_eV": -2.1}}, "states_at_the_fermi_level_per_eV_per_atom": 0.38, "mean_states_per_eV_per_atom_in_ranges_from_the_fermi_level": {"−1.5 to 0 eV": 0.18, "−0.3 to 0 eV": 0.32, "0 to 0.3 eV": 0.37, "0 to 1.5 eV": 0.44}, "shares_at_the_fermi_level_percent": {"Zr 4d": 31, "Y 4d": 24, "Hf 5d": 23, "P 3p": 16, "the rest": 7}, "states_at_the_fermi_level_per_eV_per_atom_of_its_element": {"Y 4d": 0.36, "Hf 5d": 0.68, "Zr 4d": 0.93, "P 3p": 0.12}}, "structure": {"cell": {"a": 6.652, "b": 3.84, "c": 6.716, "beta": 109.28}, "sites": [["Y", "1a", 0, 0, 0], ["Y", "1e", 0.5, 0.5, 0], ["Hf", "1f", 0, 0.5, 0.5], ["Zr", "1g", 0.5, 0, 0.5], ["P", "2m", 0.2418, 0, 0.732], ["P", "2n", 0.2534, 0.5, 0.2665]], "relaxed_in": "r²SCAN", "starting_structure": "a calculated one from the Alexandria database"}, "ground_state": {"method": "r²SCAN", "program": "our DFT code", "energy_above_hull_meV_per_atom": 18, "magnetic_order": "none"}, "notes_on_the_results": {"notes": ["Part of Y 4d lies far down, among the s bands, which pull its lower mark down to −9.9 eV, and can pull its centre too, which comes out at −3.80 eV, so neither is given as a value.", "Part of Hf 5d lies far down, among the s bands, which pull its lower mark down to −9.3 eV, and can pull its centre too, which comes out at −3.85 eV, so neither is given as a value.", "Part of Zr 4d lies far down, among the s bands, which pull its lower mark down to −8.3 eV, and can pull its centre too, which comes out at −3.46 eV, so neither is given as a value.", "Within 1.5 eV of the Fermi level the density of states, per eV and atom and averaged over about 0.1 eV, is highest (0.68) at the upper end of that range. Within 1.5 eV of the Fermi level it is lowest (0.10) at −1.35 eV."]}, "run_times": {"this_property": ["Our DFT code, r²SCAN single point with density of states (8 atoms, 324 k-points, 2,057-point k-mesh for the density of states): 28 s on 16 vCPUs (AMD EPYC)."]}}